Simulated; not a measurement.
{"formula": "C2H11N2O4P", "space_group": "P2_1/c", "property": "refractive index and optical absorption", "method": {"name": "r²SCAN+rVV10 by independent particles, moved to HSE06's gap, without excitons, local fields, phonons or spin–orbit coupling", "program": "dft", "known_error": "In our tests on three crystals of molecules or rare-gas atoms the refractive index was 6 to 9% too high, partly because their relaxed cells are denser than the measured ones."}, "notes": ["The onsets rest on HSE06's gap, which is too narrow in such crystals, and leave out excitons, which lower a real edge and so take back much of that error, or reverse it. In our two tests, that gap lay 0.3 and 0.4 eV above the measured edge of absorption.", "The remaining notes are on the crystal's structure and ground state.", "In a crystal of molecules, the gap in r²SCAN+rVV10 was typically 35 to 45% narrower than by G₀W₀ in our tests."], "structure": {"cell": {"a": 7.426, "b": 11.762, "c": 7.873, "beta": 109.96}, "sites": [["C", "4e", 0.0341, 0.0679, 0.2065], ["C", "4e", 0.0401, 0.6626, 0.2046], ["H", "4e", 0.0047, 0.1504, 0.4414], ["H", "4e", 0.0149, 0.2448, 0.2709], ["H", "4e", 0.0287, 0.0133, 0.7762], ["H", "4e", 0.0074, 0.5849, 0.438], ["H", "4e", 0.2929, 0.0468, 0.4226], ["H", "4e", 0.2928, 0.5084, 0.7247], ["H", "4e", 0.2989, 0.6589, 0.4218], ["H", "4e", 0.3028, 0.1347, 0.2522], ["H", "4e", 0.3053, 0.7364, 0.2397], ["H", "4e", 0.3051, 0.5908, 0.2343], ["H", "4e", 0.3361, 0.1799, 0.9971], ["P", "4e", 0.4135, 0.131, 0.7573], ["O", "4e", 0.3248, 0.1138, 0.9134], ["O", "4e", 0.3293, 0.2391, 0.6533], ["O", "4e", 0.3559, 0.0243, 0.6416], ["O", "4e", 0.3672, 0.6412, 0.6552], ["N", "4e", 0.2446, 0.0598, 0.2816], ["N", "4e", 0.2517, 0.663, 0.2808]], "relaxed_in": "r²SCAN+rVV10", "starting_structure": "a measured one from the Crystallography Open Database"}, "values": {"refractive_index_at_long_wavelengths": 1.54, "electronic_permittivity": 2.37, "refractive_index_at_589_nm": 1.55, "refractive_index_at_589_nm_by_polarisation": {"at 6° from a": 1.54, "nearly perpendicular to the ab plane": 1.55, "along b": 1.56}, "birefringence_at_long_wavelengths": 0.025, "birefringence_at_589_nm": 0.026, "abbe_number": 81, "onset_of_direct_absorption_at_1_per_μm_eV": 7.27, "onset_above_band_gap_eV": 0.43, "onset_of_direct_absorption_at_10_per_μm_eV": 8.35, "direct_absorption_at_589_nm_per_μm": 0, "efficiency_of_an_ideal_solar_cell_0.5_μm_thick_by_direct_absorption_percent": 0.0}, "ground_state": {"method": "r²SCAN+rVV10", "program": "dft", "energy_above_hull_meV_per_atom": 61, "magnetic_order": "none"}, "notes_on_the_results": {"notes": ["Every transition is moved up by 1.28 eV, which makes the least direct gap 6.87 eV, as in HSE06. The band gap in HSE06 is 6.84 eV, and without phonons nothing is absorbed between the two.", "The transition across r²SCAN+rVV10's least direct gap, at Γ, is weak: its Kane energy 2|p|²/m is 0.02 eV, as a mean over polarisations. That is summed over the 2 transitions within about 0.03 eV of the lowest. The first transition at that point whose mean Kane energy is 1 eV or more lies 2.19 eV higher.", "Direct absorption that is under 1 per μm, but can still matter in a thick piece, begins at the least direct gap of 6.87 eV.", "Some polarisation reaches 1 per μm at 7.16 eV, and at 7.63 eV all of them do, a spread of 0.47 eV. The first polarisation lies at 41° from a and the last at 20° from a, 61° apart.", "Up to 14 eV, the mean ε₂, smoothed by 0.1 eV, has a peak of 2.5 at 12.2 eV."]}, "run_times": {"this_property": ["HSE06 single point with band energies (80 atoms, 12 k-points, bands at 7 k-points): 40 s on 32 vCPUs (Intel Xeon).", "r²SCAN+rVV10 single point with independent-particle optics (80 atoms, 32 k-points, 297 bands, k·p interpolation between the k-points): 99 s on 16 vCPUs (Intel Xeon).", "r²SCAN+rVV10 single point with independent-particle optics (80 atoms, 32 k-points, 1 k-point for the optics, 128 empty bands): 50 s on 16 vCPUs (Intel Xeon).", "Together these used 61 vCPU-minutes."]}}